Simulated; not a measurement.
{"formula": "CaCu2SiS4", "space_group": "I-42m", "property": "spin–orbit splittings at the band edges", "method": {"name": "r²SCAN with spin–orbit coupling", "program": "dft", "known_error": "In our tests on 11 semiconductors with no atom heavier than tellurium, r²SCAN's split-off energies were typically 5% under the measured ones (in Carrier and Wei, arXiv:cond-mat/0403409), while its gaps are usually too narrow, and its spin splittings have had only one test against measurement (Sakano et al., arXiv:1205.3005)."}, "notes": ["The bands, and so the gap, were made self-consistent with spin–orbit coupling, with no atom moved.", "Coordinates of k are in the reciprocal axes of the conventional cell.", "The remaining notes are on the crystal's structure and ground state.", "r²SCAN puts Cu's and Ag's filled d levels too high, so such a compound's gap is typically 0.6 to 1.1 eV too narrow, and can close."], "structure": {"cell": {"a": 5.876, "c": 9.074}, "sites": [["Ca", "2a", 0, 0, 0], ["Cu", "4d", 0, 0.5, 0.25], ["Si", "2b", 0, 0, 0.5], ["S", "8i", 0.2064, 0.2064, 0.3614]], "relaxed_in": "r²SCAN", "starting_structure": "a calculated one from the Alexandria database"}, "values": {"r²SCAN_gap_without_the_coupling_eV": 2.11, "r²SCAN_gap_with_the_coupling_eV": 2.11, "valence_top_at": "near k = (0.49, 0.49, 0)", "conduction_bottom_at": "near zone-boundary point k = (0, 0, 1)", "valence_spin_splitting_meV": 5, "valence_spin_splitting_coefficient_α_eV_Å": 0.16, "conduction_spin_splitting_meV": 0, "conduction_spin_splitting_coefficient_α_eV_Å": "under 0.05"}, "ground_state": {"method": "r²SCAN", "program": "dft", "energy_above_hull_meV_per_atom": 42, "magnetic_order": "none"}, "notes_on_the_results": {"notes": ["Without the coupling, neither edge is a threefold level that lies clear of the other bands, so no split-off energy is given.", "Spins at the valence edge: the band's two branches lie 4.9 meV apart. The edge lies 0.016 Å⁻¹ from the zone-boundary point k = (0.5, 0.5, 0), where time reversal makes them meet, and 1.1 meV higher than the band there. Near that point they part by 2αk, with a linear coefficient α of 0.16 eV Å along [1 1 0] and next to nothing across it. The spins keep mostly to one axis, along [1 −1 0]. Their component along it makes up 100% of their squared length, with each direction of k weighted by its splitting squared. The points that are equivalent to it, or nearly, have other axes, and over them all the share is 50%. Rashba's pattern makes up 53% of the spins' squared length, with the same weights.", "Spins at the conduction edge: the band's two branches lie within 1 meV of each other. Near the zone-boundary point k = (0, 0, 1) they have no splitting that is linear in k, or one with a coefficient under 0.05 eV Å. The fit gives about 0.025, which is too small to be resolved here."]}, "run_times": {"this_property": ["r²SCAN+SOC single point with band energies (8 atoms, 75 k-points, with a search for the band edges over many further k-points): 22 s on 16 vCPUs (AMD EPYC)."]}}